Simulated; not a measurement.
{"material": "amorphous Zr₅₀Cu₅₀", "nominal_atomic_percent": {"Cu": 50, "Zr": 50}, "how_its_cells_were_made": "The learned potential PET-MAD-S 1.6 cooled 6 melts of about 100 atoms (starting temperature 1700 to 1900 K) at 13 to 15 K/ps, with its pressure corrected to DFT's, to 45% of their starting temperature, and then to 300 K in a few ps. VASP, in r²SCAN at one k-point, without spin, then relaxed each glass's atoms and volume at 0 K. So fast a quench leaves more disorder than a real glass has, and the composition may really crystallise or unmix.", "cell": "Number 2 of 6. One cell's values scatter about the glass's.", "atoms_in_the_cell": {"Cu": 50, "Zr": 50}, "structure": {"method": "A learned potential's quench, relaxed in r²SCAN by VASP.", "cubic_cell_side_angstrom": 12.045, "positions_angstrom": {"Cu": [[8.51, 2.65, 1.89], [11.67, 3.66, 5.58], [11.54, 6.49, 2.37], [6.34, 10.92, 2.41], [4.13, 4.24, 5.12], [9.95, 1.14, 3.61], [9.76, 4.78, 1.12], [10.68, 5.38, 10.96], [8.33, 6.97, 8.05], [7.71, 12.0, 6.97], [7.43, 8.28, 10.16], [8.27, 5.92, 10.69], [6.86, 0.95, 0.38], [5.65, 7.82, 4.78], [0.47, 7.23, 9.19], [0.58, 2.66, 3.13], [6.18, 6.3, 9.2], [2.86, 2.01, 4.53], [3.54, 6.71, 4.87], [4.94, 9.28, 1.0], [7.5, 5.44, 1.5], [1.3, 2.11, 9.27], [2.92, 5.49, 7.04], [11.07, 10.08, 8.65], [11.26, 11.24, 2.82], [2.72, 10.3, 0.62], [0.32, 5.37, 7.11], [8.75, 0.13, 1.63], [5.49, 11.38, 7.79], [10.33, 0.14, 7.5], [6.37, 4.26, 10.83], [5.17, 2.59, 3.75], [1.92, 6.24, 1.88], [8.89, 1.53, 8.89], [8.91, 0.5, 11.26], [1.45, 7.25, 6.12], [11.35, 6.24, 4.8], [11.58, 3.06, 10.81], [1.47, 7.67, 3.76], [1.28, 9.04, 7.76], [9.22, 6.42, 3.2], [3.23, 10.37, 8.49], [10.45, 5.64, 8.65], [0.7, 11.58, 0.39], [4.6, 2.31, 11.34], [4.65, 0.25, 3.64], [8.86, 9.49, 7.27], [0.19, 7.13, 11.8], [10.93, 8.44, 3.99], [2.54, 11.77, 10.64]], "Zr": [[6.44, 1.32, 9.7], [8.89, 3.16, 11.2], [2.23, 2.89, 6.86], [5.98, 3.32, 1.28], [3.66, 8.87, 6.41], [0.1, 1.08, 5.21], [6.49, 10.38, 5.13], [11.04, 2.92, 8.05], [4.82, 9.98, 10.47], [4.39, 0.17, 1.0], [6.25, 8.82, 7.9], [7.84, 4.21, 8.43], [1.16, 9.57, 10.43], [0.5, 9.04, 1.72], [11.02, 7.93, 6.95], [2.9, 7.74, 12.02], [11.03, 1.52, 1.17], [9.83, 10.9, 5.25], [9.41, 5.17, 6.19], [5.86, 6.86, 11.78], [3.61, 9.52, 3.34], [10.41, 10.38, 0.02], [5.6, 2.1, 6.49], [10.04, 8.03, 9.96], [0.91, 10.0, 5.05], [1.0, 11.81, 7.75], [4.51, 4.04, 8.92], [7.34, 1.0, 3.81], [9.45, 7.5, 0.76], [3.05, 3.16, 2.25], [8.93, 9.75, 2.82], [1.82, 0.05, 2.79], [6.75, 7.95, 2.44], [5.67, 5.92, 6.57], [3.71, 1.07, 8.77], [3.49, 7.27, 9.01], [10.16, 3.89, 3.5], [11.36, 0.44, 10.19], [8.4, 10.88, 9.35], [7.05, 4.5, 4.17], [1.59, 4.97, 4.43], [1.94, 2.0, 11.81], [3.47, 4.84, 11.8], [3.39, 11.81, 5.85], [7.48, 10.05, 0.16], [1.25, 4.8, 9.6], [8.84, 2.22, 6.13], [8.31, 7.74, 5.24], [4.5, 5.96, 2.49], [0.39, 4.43, 0.91]]}}, "density": {"method": "The volume that VASP's r²SCAN gave after the learned potential's quench.", "known_error": "Against 31 measured amorphous metals it was 3% high on average, and its root-mean-square error in a change was 9%.", "g_per_cm3": 7.35}, "resistivity": {"method": "Calculated by the Kubo–Greenwood formula, in r²SCAN without spin, by our plane-wave PAW DFT code, at 500 eV on a shifted 3×3×3 mesh. The formula's delta function is broadened to a half-width of 0.1 eV at 1/e of its height. The conductivity is averaged over the axes. The structure is VASP's relaxed one, with no thermal motion, so the temperature enters only by the Fermi function. Spin–orbit coupling, localisation beyond the cell, and a real sample's impurities, voids and surfaces are left out.", "known_error": "It narrowly missed our bar on 93 measured amorphous metals with under 40% of Mn, Fe and Co. It was about 10% low on average, and the root-mean-square error of the logarithm was 26% (32% among films), against 53% for one constant. By a split made afterwards, the 71 that are based on transition metals give 21% against 28%, with 83% of clearly different pairs in the right order, where our bar is 85%. All ten that measure over 300 µΩ cm came out at 0.4 to 0.7 of that. Only one of the 93 held nitrogen, and none was a boride or phosphide of an early transition metal.", "at_300_k_microohm_cm": 180.0, "at_other_broadenings_microohm_cm": {"0.05 eV": 181.0, "0.2 eV": 176.0, "0.4 eV": 166.0}, "notes_on_the_results": {"cautions": ["Among the checked alloys that were calculated at 100 to 200 µΩ cm, one constant did as well as this method (22%), so a small difference from another such alloy may not be real."]}}, "density_of_states": {"method": "Our sums over the same levels, in r²SCAN without spin, by our plane-wave PAW DFT code, each broadened by exp(−x²/s²) with s = 0.15 eV, and counting both spins.", "known_error": "It wasn't checked against measurements. A measured Sommerfeld coefficient is larger than the bare one, by the electrons' coupling to vibrations and spins.", "at_the_fermi_level_per_ev_and_atom": 0.79}, "run_times": ["r²SCAN ground state and Kubo–Greenwood sums in our DFT code (100 atoms): 353 s on 16 vCPUs (AMD EPYC)."]}